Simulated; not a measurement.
{"property": "core-level binding energies and their shifts (XPS)", "surface": "fluorinated monoclinic HfO₂(001), with 7.6 bridging F per nm²", "species": "Si(OEt)4 (tetraethoxysilane), after a reaction on the surface. It is split into C6H15O3Si (bonded to the surface's Hf and O) and C2H5O (bonded to the surface's Hf). Within the adsorbate 1 Si–O bond opened.", "structure_from": "r²SCAN+rVV10 in our DFT code relaxed it, after a search with a learned potential. That search was for the whole adsorbate and met this product on the way, so other products may lie lower, and the barrier to it wasn't calculated. In that functional it lies at -2.56 eV from the clean slab and the free adsorbate.", "series": ["Core levels of the products of the adsorption of the compounds SiX4 on fluorinated monoclinic HfO₂(001), with 7.6 bridging F per nm², changing the ligands", "Core levels of the products of the adsorption of Si(OEt)4 on monoclinic HfO₂(001), changing how the surface is ended"], "slab": "The slab was cut from the bulk crystal, with 4 trilayers, of which the lowest is held. Water was split on it, at places that were sought with the learned potential PET-MAD and ranked in r²SCAN+rVV10, and each OH was then replaced by F. Its back has the same ending, which is held too. Here its cell has 16 F, 60 O, 32 Hf, Si, 8 C and 20 H in all, on 1.06 nm², which makes 0.95 of the added species per nm². A form in which half of the F have changed places with O is lower by about 0.01 eV for each F. The clean face is metastable, as a rearranged form of a slab of 104 atoms lies about 0.2 eV lower in r²SCAN+rVV10.", "definition": "A binding energy is the energy that takes one electron out of that atom's core shell, with the other electrons relaxed and the nuclei held, as in the main line of an X-ray photoelectron spectrum (XPS). It counts from the clean face's vacuum level, with the substrate's own lines held where they are on the clean face, as spectra are aligned in practice. A measured spectrum counts from the sample's Fermi level, and so lies several eV lower, so it's the distances between the lines here, the substrate's included, that compare with one. A shift is this line less the other, so that a positive one is a higher binding energy. Its initial-state part is the change in the depth of the shell's Kohn–Sham level without a hole, and its final-state part is the rest, which is negative where the hole is better screened. Satellites, multiplets and vibrations are left out.", "method": "Plane-wave PAW DFT in VASP 6.6.1, in r²SCAN, HSE06 and PBEsol, all on that one structure, with a cutoff of 450 eV, real-space projectors, Gaussian smearing of 0.05 eV, the Γ point, and the Coulomb kernel cut off across the vacuum. The PAW files are F, O, Hf_sv_GW, Si_GW, C and H. Each energy is the difference of two self-consistent total energies, with and without the hole (ΔSCF). The hole is spherical and has no spin, and the rest of the core is frozen. The runs have no spin. The electron leaves the slab. Our own classical correction turns the thin slab, with a hole in every cell, into a thick solid with one hole. It treats the hole as a charge in a layered dielectric (after Komsa and Pasquarello, Phys. Rev. Lett. 110, 095505, 2013), whose permittivity is the slab's own answer to a field in r²SCAN. With a hole the bands' fillings are held, with few or no empty bands, so VASP's warnings of too few bands and of their order are expected. The energy is minimised until a step gains under 3 meV, or for at most 16 steps (twice, if those still gain over 30), in PBEsol from the ground state's orbitals, and then in each other functional from the last one's. That aims at the state which grows out of the ground state, though where the hole pulls an empty level down, electrons can drift into it. Charges are Bader's, from critic2, and count the hole's own. They're only a rough guide to a shift, since a hole makes its atom's basin swell, and the border between two atoms of one element moves easily. So a species' gain of Bader electrons overstates what the hole draws from the slab, most of all where its atom is bonded to the surface. A bond here is a distance within about 0.4 Å of the sum of two covalent radii. For H that is 0.3 Å, so a line's fragment may be named without an H that bridges to the surface.", "scale": "The calculation gives only differences, so each functional is made to match one measured line of each element, which no shift depends on: Si 2p3/2 at 107.1 eV in SiH4 gas (our estimate from the 107.3 eV that Ozaki et al., 2016 give for Si 2p, which we take for the doublet's centre); O 1s at 539.9 eV in H2O gas (as given by Ozaki et al., 2016); C 1s at 290.84 eV in CH4 gas (as given by Wang and Chong, 2025); Hf 4f7/2 at 14.2 eV from the Fermi level in hafnium (as given by the X-Ray Data Booklet), with HSE06 made to match r²SCAN on HfCl4 gas instead. ", "known_errors": "Our lab check was on OH, water and small molecules on oxides, half of them on TiO₂. r²SCAN missed 14 measured shifts between two lines of one element in one sample by 0.30 eV on average, or 11% of their mean size (HSE06 by 0.31 eV and PBEsol by 0.29 eV), and by 1.1 at most, and had the right sign in 14 of the 14 of 0.2 eV or more. It missed 4 distances between lines of unlike elements by 0.34 eV on average, or 0.16% (HSE06 by 0.26 eV and PBEsol by 0.53 eV), and by 0.5 at most. That met our own marks. It had no case like this one, with such a species on this sort of substrate, so these values' errors may be larger. A transition metal's own line in a compound is less sure: r²SCAN missed 6 measured shifts of Ti, Cr, Fe and Co between gases by 0.45 eV on average, or 18% (HSE06 by 0.30 eV). The scale of Hf is set in a metallic crystal, and carries over to other materials less well. On such scales r²SCAN's binding energies of gases were off from measurements by -0.1 to +0.1 eV for Sn, -1.2 to -0.3 eV for Ti, -1.1 to -0.3 eV for Cr, +0.3 to +0.4 eV for Fe and +0.2 to +0.9 eV for Co (at most 0.3%), and no other element was tested. A distance between such a line and another element's has that error too, and shifts between like compounds should be surer. On the molecules by which we chose the PAW files, r²SCAN's shifts differed on average from those of all-electron PySCF, whose whole core relaxes, by 0.18 eV for Si (7%; 6 molecules; 0.11 eV in the final-state part alone), 0.03 eV for O (2%; 8 molecules; 0.05 eV in the final-state part alone), 0.05 eV for C (1%; 10 molecules; 0.03 eV in the final-state part alone) and 0.04 eV for Hf (2%; 3 molecules; 0.25 eV in the final-state part alone). In tests on a few insulators and semiconductors, a line moved by 0.03 eV on average and 0.16 at most with the holes twice as far apart, at the same coverage (21 holes, in PBEsol); by 0.03 eV on average and 0.10 at most with a thicker slab (9 holes, in PBEsol); by 0.01 eV on average and 0.08 at most with a finer k-mesh (15 holes, in PBEsol); by 0.03 eV on average and 0.13 at most with a cutoff of 600 eV and exact projectors (9 holes, in r²SCAN). Between our thin slabs of one compound, the distance of the substrate's own lines from each other varies by up to about 0.4 eV (0.7 in SrTiO₃). No shift of a surface species from a free molecule was checked against measurements, and such a one also has the error of the face's vacuum level. The lines are for this coverage, and include the field of the species in the other cells. In three PBEsol tests outside metals, a quarter of the coverage moved a line by 0.14 to 0.37 eV, or 14 to 27% of the species' change to the vacuum level. A line also depends on its structure: bonds 0.02 Å shorter moved one molecule's Hf 4f by 0.22 eV.", "substrate": {"about": "Its own lines are of a hole on one atom near the clean slab's middle, which is only 5 Å under its outermost atoms, moved by their initial-state shifts to the mean of that element's atoms there.", "binding_energy_eV": {"Hf 4f7/2": {"r²SCAN": 22.56, "HSE06": 22.59, "PBEsol": 22.15}, "O 1s": {"r²SCAN": 536.44, "HSE06": 536.48, "PBEsol": 536.52}}, "standard_deviation_of_those_atoms'_levels_in_r²SCAN_eV": {"Hf": 0.04, "O": 0.17}, "electronic_permittivity_in_the_slab's_middle_in_r²SCAN": 4.3, "change_of_the_vacuum_level_from_the_clean_face's_in_r²SCAN_eV": -1.14}, "lines": [{"line": "Si 2p3/2", "atom": "Si1", "which_is": "Si in C6H15O3Si, bonded to 3 O, and to O of the surface", "atoms_like_it_with_itself": 1, "bond_lengths_ang": {"O": [1.6, 1.61, 1.68], "surface O": [1.64]}, "height_over_the_clean_face's_outermost_heavy_atom_ang": 1.3, "binding_energy_eV": {"r²SCAN": 108.4, "HSE06": 108.48, "PBEsol": 108.17}, "shifts": [{"from": "free Si(OEt)4's Si bonded to 4 O", "eV": {"r²SCAN": 0.9, "HSE06": 0.94, "PBEsol": 0.82}, "initial-state_part_in_r²SCAN_eV": 1.97, "final-state_part_in_r²SCAN_eV": -1.07}], "in_r²SCAN": {"bader_charge_without_and_with_the_hole_e": [3.2, 3.41], "species'_gain_of_bader_electrons_with_the_hole": 0.26, "correction_for_the_hole's_images_already_included_eV": 3.42}}, {"line": "O 1s", "atom": "O2", "which_is": "O in C2H5O, bonded to C, and to Hf of the surface", "atoms_like_it_with_itself": 1, "bond_lengths_ang": {"C": [1.41], "surface Hf": [1.93]}, "height_over_the_clean_face's_outermost_heavy_atom_ang": 0.9, "binding_energy_eV": {"r²SCAN": 536.44, "HSE06": 536.41, "PBEsol": 536.55}, "shifts": [{"from": "the substrate's own line", "eV": {"r²SCAN": 0.0, "HSE06": -0.07, "PBEsol": 0.04}, "initial-state_part_in_r²SCAN_eV": -0.62, "final-state_part_in_r²SCAN_eV": 0.62}, {"from": "free Si(OEt)4's O bonded to C and Si", "eV": {"r²SCAN": -1.12, "HSE06": -1.13, "PBEsol": -1.11}, "initial-state_part_in_r²SCAN_eV": 0.66, "final-state_part_in_r²SCAN_eV": -1.78}], "in_r²SCAN": {"bader_charge_without_and_with_the_hole_e": [-1.19, -0.7], "species'_gain_of_bader_electrons_with_the_hole": 0.28, "correction_for_the_hole's_images_already_included_eV": 3.32}}, {"line": "C 1s", "atom": "C3", "which_is": "C in C2H5O, bonded to 2 H, O and C", "atoms_like_it_with_itself": 1, "bond_lengths_ang": {"H": [1.09, 1.1], "O": [1.41], "C": [1.52]}, "height_over_the_clean_face's_outermost_heavy_atom_ang": 1.9, "binding_energy_eV": {"r²SCAN": 291.49, "HSE06": 291.53, "PBEsol": 291.46}, "shifts": [{"from": "free Si(OEt)4's C bonded to 2 H, O and C", "eV": {"r²SCAN": -0.51, "HSE06": -0.51, "PBEsol": -0.53}, "initial-state_part_in_r²SCAN_eV": 0.7, "final-state_part_in_r²SCAN_eV": -1.21}], "in_r²SCAN": {"bader_charge_without_and_with_the_hole_e": [0.56, -0.52], "species'_gain_of_bader_electrons_with_the_hole": 0.19, "correction_for_the_hole's_images_already_included_eV": 3.46}}, {"line": "O 1s", "atom": "O4", "which_is": "O in C6H15O3Si, bonded to C and Si, and to Hf of the surface", "atoms_like_it_with_itself": 1, "bond_lengths_ang": {"C": [1.49], "Si": [1.68], "surface Hf": [2.33]}, "height_over_the_clean_face's_outermost_heavy_atom_ang": 1.0, "binding_energy_eV": {"r²SCAN": 538.61, "HSE06": 538.63, "PBEsol": 538.64}, "shifts": [{"from": "the substrate's own line", "eV": {"r²SCAN": 2.17, "HSE06": 2.15, "PBEsol": 2.13}, "initial-state_part_in_r²SCAN_eV": 1.16, "final-state_part_in_r²SCAN_eV": 1.01}, {"from": "free Si(OEt)4's O bonded to C and Si", "eV": {"r²SCAN": 1.05, "HSE06": 1.09, "PBEsol": 0.98}, "initial-state_part_in_r²SCAN_eV": 2.44, "final-state_part_in_r²SCAN_eV": -1.39}], "in_r²SCAN": {"bader_charge_without_and_with_the_hole_e": [-1.37, -0.8], "species'_gain_of_bader_electrons_with_the_hole": 0.15, "correction_for_the_hole's_images_already_included_eV": 3.4}}, {"line": "O 1s", "atom": "O5", "which_is": "O in C6H15O3Si, bonded to C and Si", "atoms_like_it_with_itself": 2, "bond_lengths_ang": {"C": [1.43], "Si": [1.61]}, "height_over_the_clean_face's_outermost_heavy_atom_ang": 2.2, "binding_energy_eV": {"r²SCAN": 537.94, "HSE06": 537.94, "PBEsol": 537.99}, "shifts": [{"from": "the substrate's own line", "eV": {"r²SCAN": 1.5, "HSE06": 1.46, "PBEsol": 1.48}, "initial-state_part_in_r²SCAN_eV": 0.03, "final-state_part_in_r²SCAN_eV": 1.47}, {"from": "free Si(OEt)4's O bonded to C and Si", "eV": {"r²SCAN": 0.38, "HSE06": 0.4, "PBEsol": 0.33}, "initial-state_part_in_r²SCAN_eV": 1.32, "final-state_part_in_r²SCAN_eV": -0.94}], "in_r²SCAN": {"bader_charge_without_and_with_the_hole_e": [-1.4, -0.78], "species'_gain_of_bader_electrons_with_the_hole": 0.13, "range_of_the_like_atoms'_initial-state_shifts_from_this_one_eV": [0.0, 0.1], "correction_for_the_hole's_images_already_included_eV": 3.51}}, {"line": "C 1s", "atom": "C6", "which_is": "C in C2H5O, bonded to 3 H and C", "atoms_like_it_with_itself": 1, "bond_lengths_ang": {"H": [1.09, 1.09, 1.09], "C": [1.52]}, "height_over_the_clean_face's_outermost_heavy_atom_ang": 2.8, "binding_energy_eV": {"r²SCAN": 290.18, "HSE06": 290.2, "PBEsol": 290.16}, "shifts": [{"from": "free Si(OEt)4's C bonded to 3 H and C", "eV": {"r²SCAN": -0.25, "HSE06": -0.25, "PBEsol": -0.28}, "initial-state_part_in_r²SCAN_eV": 0.79, "final-state_part_in_r²SCAN_eV": -1.04}], "in_r²SCAN": {"bader_charge_without_and_with_the_hole_e": [0.04, -1.09], "species'_gain_of_bader_electrons_with_the_hole": 0.15, "correction_for_the_hole's_images_already_included_eV": 3.58}}, {"line": "C 1s", "atom": "C7", "which_is": "C in C6H15O3Si, bonded to 2 H, O and C", "atoms_like_it_with_itself": 3, "bond_lengths_ang": {"H": [1.09, 1.09], "O": [1.43], "C": [1.51]}, "height_over_the_clean_face's_outermost_heavy_atom_ang": 2.4, "binding_energy_eV": {"r²SCAN": 292.19, "HSE06": 292.25, "PBEsol": 292.11}, "shifts": [{"from": "free Si(OEt)4's C bonded to 2 H, O and C", "eV": {"r²SCAN": 0.19, "HSE06": 0.21, "PBEsol": 0.12}, "initial-state_part_in_r²SCAN_eV": 1.18, "final-state_part_in_r²SCAN_eV": -0.99}], "in_r²SCAN": {"bader_charge_without_and_with_the_hole_e": [0.46, -0.57], "species'_gain_of_bader_electrons_with_the_hole": 0.11, "range_of_the_like_atoms'_initial-state_shifts_from_this_one_eV": [-0.09, 0.03], "correction_for_the_hole's_images_already_included_eV": 3.57}}, {"line": "C 1s", "atom": "C8", "which_is": "C in C6H15O3Si, bonded to 3 H and C", "atoms_like_it_with_itself": 3, "bond_lengths_ang": {"H": [1.09, 1.09, 1.09], "C": [1.51]}, "height_over_the_clean_face's_outermost_heavy_atom_ang": 3.8, "binding_energy_eV": {"r²SCAN": 290.79, "HSE06": 290.82, "PBEsol": 290.75}, "shifts": [{"from": "free Si(OEt)4's C bonded to 3 H and C", "eV": {"r²SCAN": 0.36, "HSE06": 0.38, "PBEsol": 0.31}, "initial-state_part_in_r²SCAN_eV": 1.17, "final-state_part_in_r²SCAN_eV": -0.81}], "in_r²SCAN": {"bader_charge_without_and_with_the_hole_e": [-0.01, -1.12], "species'_gain_of_bader_electrons_with_the_hole": 0.11, "range_of_the_like_atoms'_initial-state_shifts_from_this_one_eV": [-0.17, 0.16], "correction_for_the_hole's_images_already_included_eV": 3.76}}, {"line": "Hf 4f7/2", "atom": "Hf9", "which_is": "surface Hf bonded to 4 O and 2 F, and to O of the species", "atoms_like_it_with_itself": 2, "bond_lengths_ang": {"O": [1.93, 2.04, 2.13, 2.29], "F": [2.11, 2.18], "species O": [2.33]}, "height_over_the_clean_face's_outermost_heavy_atom_ang": -1.0, "binding_energy_eV": {"r²SCAN": 22.77, "HSE06": 22.82, "PBEsol": 22.35}, "shifts": [{"from": "the substrate's own line", "eV": {"r²SCAN": 0.21, "HSE06": 0.23, "PBEsol": 0.2}, "initial-state_part_in_r²SCAN_eV": -0.02, "final-state_part_in_r²SCAN_eV": 0.23}], "in_r²SCAN": {"bader_charge_without_and_with_the_hole_e": [2.67, 2.84], "correction_for_the_hole's_images_already_included_eV": 3.11}}, {"line": "O 1s", "atom": "O10", "which_is": "surface O bonded to 2 Hf, and to Si of the species", "atoms_like_it_with_itself": 1, "bond_lengths_ang": {"Hf": [2.15, 2.16], "species Si": [1.64]}, "height_over_the_clean_face's_outermost_heavy_atom_ang": -0.1, "binding_energy_eV": {"r²SCAN": 537.48, "HSE06": 537.52, "PBEsol": 537.48}, "shifts": [{"from": "the substrate's own line", "eV": {"r²SCAN": 1.04, "HSE06": 1.04, "PBEsol": 0.96}, "initial-state_part_in_r²SCAN_eV": 0.33, "final-state_part_in_r²SCAN_eV": 0.71}], "in_r²SCAN": {"bader_charge_without_and_with_the_hole_e": [-1.48, -0.87], "correction_for_the_hole's_images_already_included_eV": 3.25}}], "agreement_of_the_functionals": {"shifts_whose_sign_they_agree_on": 12, "shifts_whose_sign_they_disagree_on": 0, "other_shifts_within_0.1_eV_of_zero_in_one_or_more": 1, "their_mean_span": "0.06 eV, or 9% of the shifts' mean size"}, "clean_face's_top_atoms'_binding_energies_in_r²SCAN_eV": ["Hf bonded to 4 O and 2 F, 1.1 Å deep: 22.73", "O bonded to 2 Hf, 0.2 Å deep: 535.68", "Hf bonded to 5 O and 2 F, 1.4 Å deep: 22.87", "O bonded to 3 Hf, 1.7 Å deep: 536.38", "O bonded to 4 Hf, 2.5 Å deep: 536.84"], "structure": {"about": "In Å, with z along the outward normal. The atoms with lines are numbered, and the rest of the species and the slab's nearest atoms follow.", "cell_ang": [[10.179, 0.0, 0.0], [0.0, 10.368, 0.0], [0.0, 0.0, 25.0]], "atoms": ["Si1 0.00 0.00 0.00", "O2 3.20 -0.29 -0.42", "C3 4.11 -0.67 0.58", "O4 -1.65 -0.02 -0.34", "O5 0.22 1.36 0.84", "C6 3.56 -1.77 1.47", "C7 -0.13 -2.59 1.03", "C8 -0.03 -3.05 2.47", "Hf9 -2.61 -0.76 -2.34", "O10 0.74 0.15 -1.46", "O 0.39 -1.26 0.91", "H -0.62 -2.41 3.13", "H 1.01 -3.04 2.80", "H -0.41 -4.07 2.55", "H -1.16 -2.62 0.67", "H 0.48 -3.25 0.40", "C -2.76 -0.54 1.80", "C -2.52 0.50 0.74", "H -3.19 -1.45 1.37", "H -1.85 -0.79 2.34", "H -3.49 -0.14 2.52", "H -3.44 0.79 0.25", "H -2.03 1.38 1.14", "C 1.25 3.32 1.72", "C 1.44 1.86 1.40", "H 1.01 3.89 0.82", "H 0.44 3.46 2.44", "H 2.16 3.74 2.15", "H 2.25 1.72 0.68", "H 1.67 1.28 2.30", "H 3.29 -2.64 0.87", "H 4.31 -2.07 2.20", "H 2.66 -1.44 1.99", "H 4.35 0.22 1.19", "H 5.04 -1.00 0.10", "Hf 2.56 -0.77 -2.17", "O -4.08 0.27 -1.62", "O -1.36 0.66 -3.12", "F -3.56 -2.31 -1.27", "O -3.14 -2.27 -3.74", "Hf 0.34 1.74 -2.86", "F -0.92 -2.08 -1.99", "F 1.53 -2.39 -1.32", "O -3.67 0.26 -4.10", "F 1.56 2.71 -1.45", "F -6.01 -2.11 -2.04", "F -3.56 2.84 -1.37", "O 1.38 0.29 -4.00", "O 1.22 -4.93 -1.55", "O 3.72 0.64 -3.10", "Hf 0.46 -3.50 -2.74", "Hf -4.73 1.71 -2.76", "Hf -4.62 -3.50 -2.72", "Hf -2.11 1.34 -5.02", "F -0.94 3.18 -1.95", "Hf -4.28 -1.28 -5.41", "F -6.04 3.17 -1.94", "O 1.97 -2.27 -3.75"]}, "run_times": ["the ground state of a slab in VASP, in PBEsol and then r²SCAN and then HSE06, with its answer to a field (137 atoms): 2,298 s on 16 vCPUs (AMD EPYC).", "a core hole of a slab in VASP, in PBEsol and then r²SCAN and then HSE06, 10 runs (137 atoms): 1,386 to 2,596 s each on 16 vCPUs (AMD EPYC, Intel Xeon)."]}